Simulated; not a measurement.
{"step": "Al(iPr-amd)I* → AlI* + iPr-amd*", "abbreviations": {"iPr-amd": "N,N'-diisopropylacetamidinate, C8H17N2"}, "face": "θ-CuAl₂(001)", "about": "Part of a network of reactions for the thermal atomic layer deposition of CuAl2 on itself. The slab was cut from the crystal at rev-vdW-DF2's lattice (a = 6.044, c = 4.870 Å), and is 7.1 Å thick, with its lowest 55% of atoms held and Al outermost. In rev-vdW-DF2 it had the lowest surface energy of 29 endings of 9 low-index faces that aren't polar, each in its smallest cell, at chemical potentials midway between those of the film's equilibria with its two neighbouring solids. In rev-vdW-DF2's tests of this slab with Cl, CO and an adatom, a finer k-mesh than the energies' moved an energy of adsorption by up to 0.07 eV (5.8%), a wider cell (where the site was the same) by 0.02 eV (1.8%), and more held layers by 0.10 eV (8.0%), where the percentages are of those energies' mean size. The film is taken to be this form of the crystal, though it may grow in another, or be amorphous.", "method": "Plane-wave PAW DFT in our DFT code. rev-vdW-DF2 made the structures and vibrations, from starts that learned potentials proposed, and r²SCAN+rVV10, optB88-vdW and RPBE are single points on those structures. optB88-vdW is close kin to rev-vdW-DF2, so their agreement shows little, and RPBE has no dispersion, so it binds large fragments too weakly. A star marks what is adsorbed. Each fragment is alone in its cell on a clean face, where a film that grows is crowded and rough. Energies are electronic, with no zero-point energy unless they say so. The slab is Al80Cu30, with its lowest 60 atoms held, in a cell of 1.83 nm² by 25 Å, with a dipole correction. Its k-mesh is 2×2 shifted for structures and 3×3 for energies, which are extrapolated from a Gaussian smearing of 0.2 eV. Each energy had a search for lower electronic states. rev-vdW-DF2's also tested for a magnet, and the other methods have spin only where it found one. Wavenumbers are with the slab held still, so by the reduced mass the stretch of a bond to one of its atoms is too low, by up to about half where that atom is much the lighter. Reactants and products are each at their lowest found, and apart, from runs that aren't among those timed here. Atoms count as bonded within 1.22 times the sum of their covalent radii plus 0.1 Å, and hollows of different stacking aren't told apart.", "search": "The learned potential PET-MAD began 32 scans, and refined the lowest, which it also tried at 24 other places. Another learned potential climbed from 32 copies of the lowest tops. DFT tried 3 of the lowest paths, and a lower one may exist. Moves between sites and conformers are taken to be faster than the step. One calculator jumped between all these structures, which is the likely cause of any warning on its trajectory's energy.", "known_errors": ["Against 15 barriers of small molecules on Ru, Rh, Ir and NiAl, derived from measurements (three are those of functionals that match molecular beams, one of them RPBE), the mean absolute error was 0.41 eV (46% of the mean size) in rev-vdW-DF2, 0.50 (55%) in r²SCAN+rVV10, 0.35 (39%) in optB88-vdW and 0.16 (18%) in RPBE. On average rev-vdW-DF2 put the 7 from the gas 0.56 eV (77%) too low, the 5 splittings on the surface 0.29 eV (31%) too low and the 3 recombinations 0.28 eV (22%) too high. In rev-vdW-DF2, 29 differences between them of over 0.2 eV (0.87 on average) were 58% off, and 86% had the right sign. So rev-vdW-DF2 missed our pass mark (0.2 eV and 25%, with differences under 50% off and 85% right in sign). RPBE met it. Trends between faces are barely tested. No measured case had a halogen, a precursor or a large ligand, or was on Mo or a silicide.", "In all 26 whole reactions that were checked against tabulated enthalpies (of metal halides, carbonyls and RuO₄), all four methods put the way from the gaseous precursor to the film too far uphill, by a mean 1.6 to 1.9 eV a molecule (47% to 57% of the mean size). Their spread doesn't show this error, and how it's shared among the steps is unknown.", "A random 162 steps were searched again on PET-MAD alone, about three times as hard and from another seed. In rev-vdW-DF2 its top was over 0.1 eV lower (about 14% of a typical barrier) in 24, and that much higher in 11. Only 10 of the lower ones were converged saddles that lead to the products, and those were at most 0.5 eV lower.", "As a test of the program alone, VASP made r²SCAN+rVV10 single points on the same structures for 1099 steps of smaller fragments without spin. Its barriers differed from our DFT code's by a mean 0.004 eV (0.6% of their mean size), and by at most 0.03."], "outcome": "The top is a saddle that was converged on DFT's forces, with a negative curvature along its mode. DFT relaxations from its two sides gave the structures before and after it. Those could stop at 0.05 eV/Å, so either may be a shelf and no true minimum.", "top_above_the_reactants_eV": {"rev-vdW-DF2": 0.52, "r²SCAN+rVV10": 0.51, "optB88-vdW": 0.58, "RPBE": 0.28, "range": "0.30 eV, 63% of their mean size (0.07 eV without RPBE)"}, "reaction_energy_eV": {"rev-vdW-DF2": 0.1, "r²SCAN+rVV10": 0.1, "optB88-vdW": 0.21, "RPBE": -0.38, "range": "0.59 eV, 299% of their mean size (0.11 eV without RPBE)", "signs": "differ, but only by RPBE's"}, "rates": {"about": "By transition-state theory, at kT/h over the highest in free energy of the top and the two sides, with no tunnelling, diffusion or count of equivalent paths. Where two fragments meet, a constant is per site, and is to be multiplied by both coverages. The adsorbate's atoms vibrate harmonically on a rigid slab, with imaginary modes and those under 50 cm⁻¹ raised to that, which understates the entropy of what is loosely bound.", "°C": [200, 300, 400], "forward": {"rev-vdW-DF2_zero_point_change_to_the_top_eV": 0.03, "rev-vdW-DF2_prefactor_over_the_top_at_300_°C_per_s": "4.2e+13", "log10_rate_constant_per_s": {"rev-vdW-DF2": [7.7, 8.8, 9.5], "r²SCAN+rVV10": [7.8, 8.8, 9.6], "optB88-vdW": [7.1, 8.3, 9.1], "RPBE": [10.3, 10.9, 11.3], "range": [3.2, 2.6, 2.2], "range_without_RPBE": [0.7, 0.5, 0.5]}}, "backward": {"rev-vdW-DF2_zero_point_change_to_the_top_eV": 0.0, "rev-vdW-DF2_prefactor_over_the_top_at_300_°C_per_s": "7.2e+11", "log10_rate_constant_per_s": {"rev-vdW-DF2": [7.4, 8.1, 8.7], "r²SCAN+rVV10": [7.5, 8.3, 8.8], "optB88-vdW": [8.0, 8.6, 9.1], "RPBE": [4.8, 6.0, 6.9], "range": [3.2, 2.6, 2.2], "range_without_RPBE": [0.6, 0.5, 0.4]}}}, "in_rev-vdW-DF2": {"apart": {"Al(iPr-amd)I*": "Al to 2 Al; C to 1 Al; N to 1 Al (×2)", "AlI*": "Al to 4 Al and 1 Cu; I to 1 Al", "iPr-amd*": "N to 1 Al (×2)"}, "along_the_path": {"before": {"eV_against_the_top_on_the_structures_mesh": -0.05, "parting_Al1–N7_Å": 2.15, "bonded": "Al to 3 Al; N to 1 Al (×2)"}, "top": {"eV_against_the_top_on_the_structures_mesh": 0.0, "parting_Al1–N7_Å": 2.61, "bonded": "Al to 3 Al; N to 1 Al (×2)"}, "after": {"eV_against_the_top_on_the_structures_mesh": -0.38, "parting_Al1–N7_Å": 4.56, "bonded": "Al to 4 Al and 1 Cu; N to 1 Al (×2)"}}, "at_the_top": {"bonds_to_the_slab_Å": {"Al1–Al(s)": [2.55, 2.58, 2.94], "N7–Al(s)": [2.01], "N18–Al(s)": [2.01]}, "own_bonds_Å": {"C2–C6": 1.51, "C6–N7": 1.36, "N7–C8": 1.51, "C8–C10": 1.54, "C8–C14": 1.53, "C6–N18": 1.34, "N18–C19": 1.5, "C19–C21": 1.53, "C19–C25": 1.53, "Al1–I29": 2.58}, "bader_charge_e": -1.2, "bader_charges_e": {"Al1": 0.56, "C2": 0.01, "C6": 0.96, "N7": -1.38, "C8": 0.29, "C10": 0.01, "C14": 0.01, "N18": -1.31, "C19": 0.32, "C21": 0.01, "C25": 0.0, "I29": -0.72}, "work_function_eV": {"clean": 4.06, "with_it": 3.61}, "largest_move_of_a_slab_atom_Å": 0.67, "wavenumbers_cm-1": "62i 23 28 52 60 70 81 97 116 132 140 156 159 183 198 205 220 224 234 250 299 316 339 347 388 418 434 459 494 511 580 676 764 814 863 898 902 905 926 932 986 1004 1015 1088 1104 1111 1122 1140 1162 1285 1293 1302 1333 1344 1350 1357 1360 1370 1396 1404 1415 1418 1418 1427 1432 1433 1441 1451 1464 1469 2849 2897 2922 2926 2938 2950 2976 2984 2987 2998 3010 3010 3014 3016 3029 3035 3159", "structure_Å": "Al1 0.00 0.00 1.89; C2 -2.96 -1.00 4.52; H3 -4.00 -0.93 4.87; H4 -2.37 -0.23 5.05; H5 -2.57 -1.97 4.83; C6 -2.86 -0.79 3.03; N7 -2.03 -1.60 2.31; C8 -1.45 -2.86 2.89; H9 -0.98 -3.32 2.01; C10 -2.49 -3.88 3.40; H11 -3.44 -3.77 2.86; H12 -2.68 -3.81 4.48; H13 -2.12 -4.90 3.20; C14 -0.29 -2.68 3.88; H15 0.53 -2.09 3.42; H16 -0.57 -2.19 4.82; H17 0.13 -3.67 4.11; N18 -3.53 0.22 2.46; C19 -4.22 1.16 3.41; H20 -3.70 1.10 4.37; C21 -5.68 0.79 3.62; H22 -6.26 0.94 2.70; H23 -5.80 -0.27 3.92; H24 -6.13 1.42 4.40; C25 -4.07 2.62 2.98; H26 -3.02 2.86 2.75; H27 -4.41 3.27 3.79; H28 -4.69 2.84 2.09; I29 0.03 1.50 3.99; Al(s) -1.92 -1.56 0.30; Al(s) 1.47 -1.16 0.16; Al(s) -1.11 1.12 -0.14; Al(s) -3.89 0.55 0.51"}}, "notes": ["Whatever has over nine atoms other than H is in a wider cell than the rest. Each energy is taken against its own cell's clean slab."], "run_times": ["a search for a fragment's poses with the learned potential PET-MAD (139 atoms): 1,003 s on 16 vCPUs (AMD EPYC).", "a search for a step's saddles with the learned potential PET-MAD (139 atoms): 899 s on 16 vCPUs (Intel Xeon).", "rev-vdW-DF2 search for a saddle and its ends in our DFT code, with the learned potential PET-MAD choosing the steps (139 atoms): 996 s on 16 vCPUs (AMD EPYC).", "rev-vdW-DF2 relaxation of a slab in our DFT code (110 atoms): 31 s on 16 vCPUs (AMD EPYC).", "rev-vdW-DF2 single point on a slab in our DFT code, with a search for lower electronic states, 3 runs (110 to 139 atoms): 31 to 241 s each on 16 vCPUs (AMD EPYC).", "r²SCAN+rVV10 single point on a slab in our DFT code, with a search for lower electronic states, 2 runs (110 to 139 atoms): 165 to 398 s each on 16 vCPUs (AMD EPYC, Intel Xeon).", "optB88-vdW single point on a slab in our DFT code, with a search for lower electronic states, 2 runs (110 to 139 atoms): 66 to 203 s each on 16 vCPUs (AMD EPYC).", "RPBE single point on a slab in our DFT code, with a search for lower electronic states, 2 runs (110 to 139 atoms): 41 to 66 s each on 16 vCPUs (AMD EPYC).", "searches for saddles and their ends with a learned potential, and not DFT (139 atoms): 10 s on one shared H100.", "rev-vdW-DF2 force constants of an adsorbate by finite differences in our DFT code, 5 runs (139 atoms): 632 to 6,004 s each on 16 vCPUs (AMD EPYC, Intel Xeon)."]}